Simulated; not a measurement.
{"formula": "Sr3S2Cl2", "space_group": "C2/m", "property": "band gap", "method": {"name": "HSE06, without phonons or spin–orbit coupling, but for the values that name the coupling", "program": "dft", "known_error": "In our tests on crystals other than halides to which it gave 4 to 6 eV, HSE06 missed 14 measured band gaps by 0.4 eV on average, nearly always too narrow, and 28 edges of absorption by as much, either way."}, "notes": ["Coordinates of k are in the reciprocal axes of the conventional cell."], "structure": {"cell": {"a": 14.204, "b": 4.227, "c": 7.575, "beta": 104.52}, "sites": [["Sr", "2a", 0, 0, 0], ["Sr", "4i", 0.226, 0, 0.7555], ["S", "4i", 0.3768, 0, 0.1038], ["Cl", "4i", 0.1507, 0, 0.3544]], "relaxed_in": "r²SCAN+rVV10", "starting_structure": "a calculated one from the Alexandria database"}, "values": {"band_gap_eV": 4.27, "gap_type": "indirect", "valence_top_at": "zone-boundary point k = (0, 0, 0.5)", "conduction_bottom_at": "zone-boundary point k = (1, 0, 0)", "least_direct_gap_eV": 4.53, "least_direct_gap_at": "zone-boundary point k = (1, 0, 0)", "band_gap_with_spin_orbit_eV": 4.25}, "ground_state": {"method": "r²SCAN+rVV10", "program": "dft", "energy_above_hull_meV_per_atom": 94, "band_gap_eV": 3.62, "magnetic_order": "none"}, "notes_on_the_results": {"notes": ["The gap with spin–orbit coupling is HSE06's, less the 0.02 eV that the coupling takes from the gap in r²SCAN on this structure."]}, "run_times": {"this_property": ["HSE06 single point with band energies (7 atoms, 30 k-points, bands at 4 k-points): 16 s on 16 vCPUs (Intel Xeon).", "r²SCAN single point, 2 runs (7 atoms): 7 s (48 k-points) and 11 s (200 k-points) on 4 vCPUs (Intel Xeon).", "r²SCAN single point with band energies, 2 runs (7 atoms, 48 k-points): 9 s (bands at 26 k-points) and 17 s (bands at 98 k-points) on 4 vCPUs (Intel Xeon).", "r²SCAN+SOC single point with band energies (7 atoms, 48 k-points, with a search for the band edges over many further k-points): 14 s on 16 vCPUs (Intel Xeon).", "Together these used 11 vCPU-minutes.", "Of these, the runs added for a study of the band edges with spin–orbit coupling (methods run: r²SCAN, r²SCAN+SOC) used 6.7 vCPU-minutes.", "A calculation may also rest on runs that weren't added for it."]}}